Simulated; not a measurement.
{"formula": "RuP2", "space_group": "Pnnm", "property": "the gap's shift by zero-point motion and by warming, and its slope", "method": {"name": "the gap with temperature, starting from the crystal as relaxed in r²SCAN", "program": "VASP 6.6.1; our DFT code; the learned potential PET-OMAD; the learned potential PET-MAD", "settings": {"functional": "r2SCAN"}, "run_in": "r²SCAN", "by_quantity": ["band gap: r²SCAN's gap plus its shift to 300 K, by r²SCAN's harmonic phonons, and in part a learned potential's expansion of a structure that it relaxed and DFT didn't", "slope of the gap with temperature, zero-point shift of the gap: r²SCAN's harmonic phonons, and in part a learned potential's expansion of a structure that it relaxed and DFT didn't"], "in_general": "Second-order perturbation theory (Allen, Heine and Cardona, non-adiabatic) shifts the ground state's band edges by PBEsol's or r²SCAN's harmonic phonons, corrected for long polar waves. Thermal expansion comes from a learned potential, which relaxes the crystal itself, and its effect from the ground state's method. Anharmonicity, spin–orbit coupling and excitons are omitted. PBE's zero-point shifts mostly lie within 25% of measured ones (Miglio and others, 2020), and slopes are usually too gentle. A run that names no functional takes r²SCAN where the tool allows that for the crystal, and otherwise PBEsol. In our tests on 15 crystals, r²SCAN's zero-point shifts were 40% over measured ones at the median. PBEsol's shifts are ABINIT's or Quantum ESPRESSO 7.5's, with our own pseudopotentials. r²SCAN's are VASP's, from displaced supercells. Our scripts join the sums and work out α, the expansion, supercells' force constants and, outside ABINIT, the longest waves."}, "values": {"zero-point_shift_of_the_gap_with_r²SCAN's_phonons_in_meV": -84, "shift_of_the_gap_at_300_K_from_the_static_crystal's_with_r²SCAN's_phonons_in_meV": -127, "change_of_the_gap_with_temperature_near_300_K_with_r²SCAN's_phonons_in_meV/K": -0.273, "change_of_the_gap_with_temperature_near_300_K_at_a_fixed_lattice_with_r²SCAN's_phonons_in_meV/K": -0.292, "zero-point_shift_of_the_gap_at_a_fixed_lattice_with_r²SCAN's_phonons_in_meV": -89, "shift_of_the_gap_at_300_K_at_a_fixed_lattice_with_r²SCAN's_phonons_in_meV": -136, "band_gap_at_300_K_with_r²SCAN's_phonons_in_eV": 0.49, "Fröhlich_coupling_α_of_the_more_strongly_coupled_carrier_with_r²SCAN's_phonons": 0.3}, "structure": {"cell": {"a": 5.116, "b": 5.902, "c": 2.896}, "sites": [["Ru", "2a", 0, 0, 0], ["P", "4g", 0.1628, 0.3736, 0]], "relaxed_in": "r²SCAN", "starting_structure": "a measured one from the Crystallography Open Database"}, "notes_on_the_results": {"notes": ["The gap with temperature, by the non-adiabatic theory of Allen, Heine and Cardona in VASP, with r²SCAN's electrons and harmonic phonons in the ground state's own cell. Between the ground state's band edges this calculation has a gap of 0.63 eV.", "At a fixed lattice, zero-point motion moves the valence edge (at a point near k = (0.49, 0.5, 0.14)) by +54 meV and the conduction edge (at a point near k = (0, 0, 0.22)) by −35, and so the gap by −89. At 300 K these are +85, −50 and −136 meV.", "For comparison, the long-range field of polar phonons alone would bind a hole by 11 meV (α = 0.23, with ⟨√m⟩² = 0.36 electron masses), and an electron by 16 meV (α = 0.33, with ⟨√m⟩² = 0.76 electron masses). That is Fröhlich's αħω, with ε∞ = 17.4, ε₀ = 28.6 and a mean polar phonon of 48 meV. The Born charges and ε∞ are by perturbation theory in our DFT code, with r²SCAN.", "The phonons' mean energy is 38 meV. The atoms' root mean square displacements along one axis at 0 and 300 K are, in pm: P 4.2 and 5.7; Ru 2.9 and 4.7.", "The thermal expansion is by the quasi-harmonic approximation to first order, in the learned potential PET-OMAD, on a structure that the potential relaxed and DFT didn't. Put on the ground state's own cell, it changes the volume by +0.45% at 0 K and +0.70% at 300 K, by which temperature it has changed a by +0.37%, b by +0.24% and c by +0.09%. In r²SCAN that moves the gap by +5 and +8 meV, with a slope of +0.018 meV/K near 300 K. A second learned potential, PET-MAD, gives its own expansion, likewise of a structure that it relaxed, by which the gap in r²SCAN moves by +7 and +12 meV, with a slope of +0.029 meV/K. Such potentials' expansions are typically 10 to 20% off measurement, and they often err on which axis expands more.", "In all, the gap lies −84 meV from the static crystal's at 0 K, and −127 meV at 300 K. Near 300 K it changes by −0.273 meV/K: −0.292 by vibrations and +0.018 by expansion. With r²SCAN's static gap of 0.62 eV, that leaves 0.49 eV at 300 K.", "The phonons were calculated in one supercell, of 72 atoms and with one wave vector for its electrons, and interpolated to a mesh of 16×16×28, with a correction for longer polar waves. Halving that mesh moves the shifts at 0 and 300 K by 4 and 2 meV, and the slope by 0.02 meV/K. Another valley lies close to the valence edge, and may shift differently."], "on_the_method": {"caveats": ["A second learned potential, PET-MAD, gives its own expansion, likewise of a structure that it relaxed, by which the gap in r²SCAN moves by +7 and +12 meV, with a slope of +0.029 meV/K. Such potentials' expansions are typically 10 to 20% off measurement, and they often err on which axis expands more."]}}, "run_times": {"this_calculation": ["Our DFT code, r²SCAN single point, 8 runs (6 atoms): from 5 s (270 k-points) to 8 s (450 k-points) on 4 vCPUs (Intel Xeon), summing to 55 s.", "Our DFT code, r²SCAN DFPT permittivity and Born charges with their ground state (6 atoms, 270 k-points, further k-points of its own for the field's response): 14 s on 16 vCPUs (AMD EPYC).", "The learned potential PET-OMAD, relaxation, and quasi-harmonic phonons in supercells (6-atom unit cell): 2.1 min on 4 vCPUs (AMD EPYC).", "Our DFT code, r²SCAN single point with band energies, 11 runs (6 atoms, 270 k-points): from 6 s (bands at 1 k-point) to 8 s (bands at 78 k-points) on 4 vCPUs (Intel Xeon), summing to 79 s.", "The learned potential PET-MAD, relaxation, and quasi-harmonic phonons in supercells (6-atom unit cell): 2.4 min on 4 vCPUs (AMD EPYC)."]}}